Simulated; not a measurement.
{"formula": "BaSrMgAsP", "space_group": "Cmc2_1", "property": "second-order optical susceptibility", "method": {"name": "r²SCAN perturbation theory to third order, for the electrons at low frequency with the ions held, on the structure from r²SCAN+rVV10", "program": "The DFT code, with our own scripts for the figures over directions", "known_error": "In our tests on CdTe, ZnGeP₂, GaAs and ZnO, whose gaps in r²SCAN are under 1.5 eV, the largest entries were 1.2, 1.2, 1.35 and 3.2 times those measured with infrared light (ZnO's by Zu et al., arXiv:2304.14532), and a smaller entry was far rougher."}, "notes": ["The response has local fields but no excitons, and keeps r²SCAN's own gap, which is about 1.3 eV on its k-mesh, though a mesh can miss the band edges.", "d is half of χ⁽²⁾, in Voigt's notation with x, y and z along a, b and c. Symmetry, and Kleinman's at low frequency, gives the entries that aren't listed, and all change sign in the inverted crystal.", "A powder's d is Kurtz and Perry's root mean square over orientations, which ignores phase matching. The largest d is a size, without its sign.", "The remaining notes are on the crystal's structure and ground state.", "The gap in r²SCAN+rVV10 is typically 20 to 30% too narrow, by our tests."], "values": {"powder_d_pm_per_V": 8.86, "largest_d_with_pump_and_harmonic_polarised_alike_pm_per_V": 20.5, "light_polarised_for_that_d": "along c", "d_pm_per_V": {"d33": -20.5, "d32": 7.3, "d31": 1.68}, "refractive_indices_for_light_polarised": {"along a": 2.752, "along b": 2.733, "along c": 2.731}, "miller_ratio_pm_per_V": 0.032}, "structure": {"cell": {"a": 4.484, "b": 17.455, "c": 7.426}, "sites": [["Ba", "4a", 0, 0.1996, 0], ["Sr", "4a", 0, 0.0311, 0.3045], ["Mg", "4a", 0, 0.409, 0.155], ["As", "4a", 0, 0.1649, 0.5683], ["P", "4a", 0, 0.4462, 0.5091]], "relaxed_in": "r²SCAN+rVV10", "starting_structure": "a calculated one from the Open Quantum Materials Database"}, "ground_state": {"method": "r²SCAN+rVV10", "program": "dft", "energy_above_hull_meV_per_atom": 3, "magnetic_order": "none"}, "notes_on_the_results": {"notes": ["Miller's ratio is the powder's d over the cube of the mean linear susceptibility. The run bounds its own numerical error at 0.03 pm/V in an entry of d."]}, "run_times": {"this_property": ["r²SCAN DFPT Raman tensors and χ⁽²⁾ with their ground state (10 atoms, 75 k-points, 600-point k-mesh for the density and further k-points of its own for the field's response): 7.4 min on 16 vCPUs (AMD EPYC)."]}}